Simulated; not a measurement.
{"formula": "Ba3MgUS6", "space_group": "R-3c", "property": "electric field gradients and quadrupole couplings", "method": {"name": "r²SCAN+rVV10", "program": "dft", "known_error": "In our tests on 74 crystals, none a known magnet or with a U, 83 quadrupole couplings lay typically 10% from the measured ones, but small ones can be far off, and in four salts with nearly degenerate d orbitals Fe's Mössbauer splittings were mostly 1.6 to 3 times too large."}, "notes": ["The gradients are for atoms at rest. Vzz is the tensor's principal value of largest size. A coupling is the size of eQVzz/h, for the isotope's tabulated quadrupole moment Q (Stone, IAEA, INDC(NDS)-0833, 2021).", "Spin–orbit coupling is left out, which can move the gradients at and beside U. In our tests it moved some heavy elements' by next to nothing, and Bi's in Bi₂Se₃ by over half.", "The gradients are those of the magnetic state, whose order, uneven filling of the orbitals or slight distortion can give a site a gradient or an asymmetry that the structure's symmetry forbids. Where it makes a site's atoms differ, the largest is given. An NQR line leaves out the hyperfine field of that order, which would split it.", "The remaining notes are on the crystal's structure and ground state.", "A partly filled 5f shell has several states in r²SCAN, and a calculation can end in one that is up to 0.1 eV per atom above the lowest, with another gap and another ranking of the magnetic orders.", "The ground state's moments on uranium are the spins alone, without the orbital moments that spin–orbit coupling brings. The real moments on uranium, and their order, may be quite different, or they may vanish.", "r²SCAN puts the filled 5f levels of uranium too high and the empty ones too low, so the real gap may be much wider than r²SCAN's.", "With spin–orbit coupling a gap in r²SCAN+rVV10 is usually too narrow, so it needn't be nearer the real one than the gap without.", "r²SCAN+rVV10 can choose the wrong magnetic order, or give one to a crystal that really has none."], "caution": "Some of these results are doubtful; see the notes after them.", "values": {"sites": {"Ba": {"Vzz_1e21_V_per_m2": 4.98, "asymmetry": 0.35, "isotope": "137Ba", "quadrupole_coupling_size_MHz": 28.4, "highest_NQR_line_MHz": 14.5}, "Mg": {"Vzz_1e21_V_per_m2": -0.47, "asymmetry": 0.0, "Vzz_axis": "along c", "isotope": "25Mg", "quadrupole_coupling_size_MHz": 2.24, "highest_NQR_line_MHz": 0.672}, "U": {"Vzz_1e21_V_per_m2": null}, "S": {"Vzz_1e21_V_per_m2": -0.36, "asymmetry": 0.95, "isotope": "33S", "quadrupole_coupling_size_MHz": 0.599, "highest_NQR_line_MHz": 0.342}}}, "structure": {"cell": {"a": 12.057, "c": 13.699}, "sites": [["Ba", "18e", 0.3793, 0, 0.25], ["Mg", "6b", 0, 0, 0], ["U", "6a", 0, 0, 0.25], ["S", "36f", 0.0254, 0.1805, 0.3824]], "relaxed_in": "r²SCAN+rVV10", "starting_structure": "a guess, made by putting other elements into another crystal's structure, and relaxing or resizing it with learned potentials"}, "ground_state": {"method": "r²SCAN+rVV10", "program": "dft", "energy_above_hull_meV_per_atom": 0, "magnetic_order": "ferromagnetic", "kind_of_order_is_decided_in_this_method": false}, "notes_on_the_results": {"notes": ["In 10²¹ V/m², Vzz comes out as −39.3 (asymmetry 0.00) at U. That isn't given as a value, since the f shell may be partly filled, and this calculation can't be relied on for which of its orbitals are filled.", "Where the asymmetry is near 1, Vzz's sign and axis say little.", "The remaining notes are on the crystal's structure and ground state.", "The magnetic order is undecided, since the lowest states are too close to rank with confidence.", "The gap depends on the order: in r²SCAN+rVV10 and on the same k-points, another state, with opposed spins and no net moment, has a gap that is 0.09 eV wider."]}, "run_times": {"this_property": ["r²SCAN+rVV10 single point with electric field gradients (22 atoms, 128 k-points, spin-polarised): 46 s on 16 vCPUs (Intel Xeon)."]}}